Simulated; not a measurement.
{"formula": "La3YAu2", "space_group": "Pmc2_1", "property": "orbital make-up of the electronic states", "method": {"name": "r²SCAN, with Löwdin's projections of the states", "program": "our DFT code", "known_error": "In our tests on 61 crystals, our DFT code and VASP agreed within 0.05 eV on a centre and 1 point on a share nine times in ten, but another choice of orbitals often changes a share by 10 to 60% of itself, and typically moves a centre by 0.1 eV, or by 0.3 for an early metal's d and 0.7 for a metal's p."}, "notes": ["Our DFT code projects the states on free atoms' orbitals, made orthogonal by Löwdin's method, and our own script averages over energy, so counts and shares are approximate.", "A shell's centre is the mean energy of the middle 80% of its filled states, over all its element's atoms, and its marks are the means around their 10% and 90% points. Its count includes its share of the bonds, so a formally empty shell has one too.", "Energies are from the Fermi level, and states are counted down to −12 eV, or −17 for La 5d and Y 4d. A shell may have gaps between its marks, so its centre is a mean and needn't be a level. Weight in a distant band can pull a mark far out, and the centre too.", "Densities of states are of both spins, and are converged to about 5%, except beside narrow peaks and in dips. Those at the Fermi level are averaged over about 0.1 eV, so beside a steep edge they take in its tail.", "The rest of the states lies in shells that aren't named, such as most elements' outer s, or in no orbital, as between the atoms. Most metals' empty p shells aren't projected on, so their neighbours' counts and shares take in part of that weight.", "The d shells of La and Y are wide enough to take in part of the neighbours' states, so their weight in the filled states and at the Fermi level can be too high.", "The f shell of La is empty in the free atom, so its count is mixed in from other states, and its weight in the filled states and at the Fermi level depends much on the projection.", "These states are calculated without spin–orbit coupling, which would split Au 5d."], "structure": {"cell": {"a": 5.153, "b": 9.466, "c": 7.279}, "sites": [["La", "2a", 0, 0.082, 0], ["La", "2a", 0, 0.3378, 0.3512], ["La", "2b", 0.5, 0.1615, 0.655], ["Y", "2b", 0.5, 0.4255, 0.006], ["Au", "2a", 0, 0.3535, 0.7742], ["Au", "2b", 0.5, 0.163, 0.2337]], "relaxed_in": "r²SCAN", "starting_structure": "a calculated one from the Alexandria database"}, "values": {"filled_shells": {"La 5d": {"electrons_per_atom": 2.4, "centre_eV": -1.59, "lower_mark_eV": -4.9, "upper_mark_eV": -0.2}, "La 4f": {"electrons_per_atom": 0.1, "centre_eV": -1.57, "lower_mark_eV": -5.0, "upper_mark_eV": -0.1}, "Y 4d": {"electrons_per_atom": 1.9, "centre_eV": -1.42, "lower_mark_eV": -4.8, "upper_mark_eV": -0.2}, "Au 5d": {"electrons_per_atom": 9.4, "centre_eV": -4.97, "lower_mark_eV": -5.2, "upper_mark_eV": -4.8}}, "states_at_the_fermi_level_per_eV_per_atom": 0.84, "mean_states_per_eV_per_atom_in_ranges_from_the_fermi_level": {"−1.5 to 0 eV": 0.89, "−0.3 to 0 eV": 1.01, "0 to 0.3 eV": 0.73, "0 to 1.5 eV": 1.28}, "shares_at_the_fermi_level_percent": {"La 5d": 52, "Y 4d": 17, "La 4f": 7, "Au 5d": 3, "the rest": 21}, "states_at_the_fermi_level_per_eV_per_atom_of_its_element": {"La 5d": 0.87, "La 4f": 0.12, "Y 4d": 0.88, "Au 5d": 0.072}}, "ground_state": {"method": "r²SCAN", "program": "our DFT code", "energy_above_hull_meV_per_atom": 22, "magnetic_order": "none"}, "notes_on_the_results": {"notes": ["Within 1.5 eV of the Fermi level the density of states, per eV and atom and averaged over about 0.1 eV, is highest (2.04) at the upper end of that range. Within 1.5 eV of the Fermi level it is lowest (0.44) at +0.45 eV."]}, "run_times": {"this_property": ["Our DFT code, r²SCAN single point with density of states (12 atoms, 140 k-points, 819-point k-mesh for the density of states): 95 s on 16 vCPUs (AMD EPYC)."]}}